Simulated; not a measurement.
{"formula": "LiOH", "space_group": "P4/nmm", "property": "relaxed structure and ground state", "method": {"name": "PBEsol", "program": "VASP 6.6.1", "in_general": "The crystal is relaxed with density functional theory in VASP, a plane-wave PAW code, using PBEsol, a GGA functional, with spin. DFT starts from a learned potential's guess (PET-MAD or PET-OMat) where that lies near the starting structure, and from the starting structure too where the guess goes far. A few collinear magnetic orders are tried wherever a moment survives, and the relaxation keeps the starting symmetry unless such an order lowers it. All this is at 0 K, for perfectly ordered crystals, without zero-point energy, spin–orbit coupling, a Hubbard U or long-range dispersion forces. VASP gives the energies, forces and stresses, and our own optimiser moves the atoms and the cell, with the stress corrected for the finite cutoff."}, "values": {"volume_Å3_per_atom": 8.86, "density_g_per_cm3": 1.5, "formation_energy_eV_per_atom": -1.588, "band_gap_eV": 4.05, "least_direct_gap_eV": 4.05, "magnetic_order": "none"}, "structure": {"origin_choice": 2, "cell": {"a": 3.52, "c": 4.288}, "sites": [["Li", "2a", 0.75, 0.25, 0], ["O", "2c", 0.25, 0.25, 0.1966], ["H", "2c", 0.25, 0.25, 0.423]], "relaxed_in": "PBEsol", "starting_structure": "a measured one from the Crystallography Open Database", "before_relaxation": {"space_group": "P4/nmm", "origin_choice": 2, "cell": {"a": 3.546, "c": 4.334}, "sites": [["Li", "2a", 0.75, 0.25, 0], ["O", "2c", 0.25, 0.25, 0.1941], ["H", "2c", 0.25, 0.25, 0.4072]]}}, "measured": ["Measured at an unlisted temperature: a = 3.546 Å and c = 4.334 Å (Wyckoff, Crystal Structures, volume 1, 1963; COD 9008958). The relaxed volume is 2.5% smaller. In the measured cell, the relaxed fractional coordinates put every atom within 0.07 Å of its measured place."], "notes_on_the_results": {"notes": ["Relaxed LiOH: space group P4/nmm, 6 atoms in the primitive cell, 8.86 Å³ per atom, 1.50 g/cm³", "Neighbours: Li has 4 O at 1.95 Å [LiO₄, with angles of 101 and 129°]. O has 1 H at 0.97 Å and 4 Li at 1.95 Å. H has 1 O at 0.97 Å, and faces 4 O at 2.98 Å (O–H···O 123°, beyond van der Waals contact). The shortest Li–Li distance is 2.49 Å.", "The strongest bonds, judged by their lengths, form layers, and the shortest contact between those is H–H at 2.58 Å. Between atoms other than H it is O–O at 3.60 Å.", "Formation energy: −1.588 eV per atom, from bcc Li (space group Im-3m), O₂ molecules and H₂ molecules.", "Magnetism: no moments survive from a start with parallel spins.", "Band gap (PBEsol): 4.05 eV, direct, at Γ."]}, "run_times": {"this_calculation": ["VASP, PBEsol single point (6 atoms, 96 k-points, spin-polarised, light settings): 11 s on 16 vCPUs (AMD EPYC).", "The learned potential PET-OMat, finite-difference Hessian to precondition DFT's relaxation, 2 runs (6 atoms): 12 to 13 s each on 4 vCPUs (AMD EPYC).", "VASP, PBEsol relaxation, 2 runs (6 atoms): 18 s (96 k-points, 4 steps) and 21 s (360 k-points, 3 steps) on 16 vCPUs (AMD EPYC).", "VASP, PBEsol single point with band energies (6 atoms, 192 k-points, bands at 126 k-points): 15 s on 16 vCPUs (Intel Xeon).", "Together these used 19 vCPU-minutes."]}}